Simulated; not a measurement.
{"formula": "Fe2Si", "space_group": "P-3m1", "property": "orbital make-up of the electronic states", "method": {"name": "r²SCAN, with Löwdin's projections of the states", "program": "our DFT code", "known_error": "In our tests on 61 crystals, our DFT code and VASP agreed within 0.05 eV on a centre and 1 point on a share nine times in ten, but another choice of orbitals often changes a share by 10 to 60% of itself, and typically moves a centre by 0.1 eV, or by 0.3 for an early metal's d and 0.7 for a metal's p."}, "notes": ["Our DFT code projects the states on free atoms' orbitals, made orthogonal by Löwdin's method, and our own script averages over energy, so counts and shares are approximate.", "A shell's centre is the mean energy of the middle 80% of its filled states, over all its element's atoms, and its marks are the means around their 10% and 90% points. Its count includes its share of the bonds, so a formally empty shell has one too.", "Energies are from the Fermi level, and states are counted down to −12 eV, or −17 for Si 3p. A shell may have gaps between its marks, so its centre is a mean and needn't be a level. Weight in a distant band can pull a mark far out, and the centre too.", "Densities of states are of both spins, and are converged to about 5%, except beside narrow peaks and in dips. Those at the Fermi level are averaged over about 0.1 eV, so beside a steep edge they take in its tail.", "The rest of the states lies in shells that aren't named, such as most elements' outer s, or in no orbital, as between the atoms. Most metals' empty p shells aren't projected on, so their neighbours' counts and shares take in part of that weight.", "The remaining notes are on the crystal's structure and ground state.", "r²SCAN puts the magnetic metals Cr, Fe and Co too low in energy beside many of their compounds, so one that has been made can seem unstable, most of all where that element is among its competing phases.", "r²SCAN can give a metal moments that are too large, or that the real one lacks, and can choose the wrong order."], "structure": {"cell": {"a": 3.898, "c": 4.813}, "sites": [["Fe", "1a", 0, 0, 0], ["Fe", "1b", 0, 0, 0.5], ["Fe", "2d", "1/3", "2/3", 0.1789], ["Si", "2d", "1/3", "2/3", 0.6797]], "relaxed_in": "r²SCAN", "starting_structure": "a calculated one from the Materials Project"}, "values": {"filled_shells": {"Fe 3d": {"electrons_per_atom": 7.0, "centre_eV": -2.37, "lower_mark_eV": -5.1, "upper_mark_eV": -0.7}, "Si 3p": {"electrons_per_atom": 3.0, "centre_eV": -5.01, "lower_mark_eV": -8.3, "upper_mark_eV": -2.2}}, "states_at_the_fermi_level_per_eV_per_atom": 0.27, "mean_states_per_eV_per_atom_in_ranges_from_the_fermi_level": {"−1.5 to 0 eV": 1.15, "−0.3 to 0 eV": 0.53, "0 to 0.3 eV": 0.19, "0 to 1.5 eV": 0.6}, "shares_at_the_fermi_level_percent": {"Fe 3d": 87, "Si 3p": 7, "the rest": 6}, "states_at_the_fermi_level_per_eV_per_atom_of_its_element": {"Fe 3d": 0.35, "Si 3p": 0.053}}, "ground_state": {"method": "r²SCAN", "program": "our DFT code", "energy_above_hull_meV_per_atom": 28, "magnetic_order": "antiferromagnetic"}, "notes_on_the_results": {"notes": ["Within 1.5 eV of the Fermi level the density of states, per eV and atom and averaged over about 0.1 eV, is highest (1.62) at the lower end of that range. Within 1.5 eV of the Fermi level it is lowest (0.19) at +0.20 eV."]}, "run_times": {"this_property": ["Our DFT code, r²SCAN single point with density of states (12 atoms, 484 k-points, 2,527-point k-mesh for the density of states, spin-polarised): 40 s on 16 vCPUs (Intel Xeon)."]}}